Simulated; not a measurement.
{"formula": "CsBa2PuO6", "space_group": "P2_1/c", "property": "band gap", "method": {"name": "HSE06, without phonons or spin–orbit coupling", "program": "dft", "known_error": "We have no test on such magnets, and in our tests on four magnetic dioxides of actinides HSE06 missed the measured gap by 0.3 eV on average."}, "notes": ["The least direct gap is taken within one spin.", "Spin–orbit coupling, which is left out, splits a partly filled f shell, and may change this gap markedly.", "Coordinates of k are in the reciprocal axes of the conventional cell.", "The remaining notes are on the crystal's structure and ground state.", "A partly filled 5f shell has several states in r²SCAN, and a calculation can end in one that is up to 0.1 eV per atom above the lowest, with another gap and another ranking of the magnetic orders.", "r²SCAN puts the filled 5f levels of plutonium too high and the empty ones too low, so the real gap may be much wider than r²SCAN's, as it was by 1.5 to 2 eV in our tests of three dioxides.", "r²SCAN can choose the wrong magnetic order, or give one to a crystal that really has none."], "caution": "The crystal's structure or ground state is in some doubt; see the notes after the results.", "values": {"band_gap_eV": 3.23, "gap_type": "between opposite spins", "valence_top_at": "Γ", "conduction_bottom_at": "zone-boundary point k = (0.5, 0, 0)", "least_direct_gap_eV": 3.3, "least_direct_gap_at": "Γ", "band_gap_with_spin_orbit_eV": null}, "structure": {"cell": {"a": 6.283, "b": 6.84, "c": 10.998, "beta": 123.88}, "sites": [["Cs", "2a", 0, 0, 0], ["Ba", "4e", 0.2219, 0.0248, 0.7299], ["Pu", "2d", 0.5, 0, 0.5], ["O", "4e", 0.2132, 0.1472, 0.4842], ["O", "4e", 0.2381, 0.7074, 0.8739], ["O", "4e", 0.4449, 0.1296, 0.3203]], "relaxed_in": "r²SCAN", "starting_structure": "a calculated one from the Alexandria database"}, "ground_state": {"method": "r²SCAN", "program": "dft", "energy_above_hull_meV_per_atom": 0, "band_gap_eV": 2.05, "band_gap_with_spin_orbit_eV": 1.5, "magnetic_order": "ferromagnetic", "kind_of_order_is_decided_in_this_method": false}, "notes_on_the_results": {"notes": ["The valence top is in the minority spin, and the conduction bottom in the other.", "HSE06 with spin–orbit coupling isn't set up here for magnets. The change that the coupling makes in r²SCAN would leave a gap of 2.69 eV, but what it does to this partly filled shell there needn't hold in HSE06.", "The remaining notes are on the crystal's structure and ground state.", "The ground state's moments on plutonium are the spins alone, without the orbital moments that spin–orbit coupling brings. The real moments on plutonium, and their order, may be quite different, or they may vanish.", "The magnetic order is undecided, since the lowest states are too close to rank with confidence.", "The gap depends on the order: in r²SCAN and on the same k-points, another state, with opposed spins and no net moment, has a gap that is 0.07 eV wider."]}, "run_times": {"this_property": ["HSE06 single point with band energies, 2 runs (20 atoms, 24 k-points, bands at 6 k-points, spin-polarised): 10 to 12 min each on 16 vCPUs (Intel Xeon).", "PBEsol+U single point, 2 runs (20 atoms, 8 k-points, spin-polarised): 33 to 36 s each on 4 vCPUs (Intel Xeon).", "PBEsol+U search for the lowest filling of the orbitals (20 atoms, 8 k-points, spin-polarised, light settings): 2.8 min on 4 vCPUs (Intel Xeon).", "Together these used 6.3 vCPU-hours."]}}